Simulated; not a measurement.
{"formula": "Ba4RhTeI2", "space_group": "P2/m", "property": "relaxed structure and formation energy", "method": {"name": "r²SCAN+rVV10", "program": "dft"}, "notes": ["A learned potential took the relaxation's first steps, and DFT finished it. No distortion of lower symmetry was looked for, except any that an order of spins or orbitals brings, so the crystal may be unstable against one.", "The values with spin–orbit coupling rest on a further run, with no atom moved. All the others leave it out.", "The hull is built from a list of measured and predicted phases of these elements, in the same method. Most of those were relaxed by a learned potential and then loosely by DFT, which in a few left the potential's cell as it was.", "In our tests the cohesive energies of 22 transition metals missed by 0.4 eV per atom on average, and a compound carries its elements' errors in proportion.", "The states at the Fermi level are averaged over about 0.1 eV.", "A label such as Ba1 counts that element's sites, in the structure's order.", "The formation energy is relative to bcc Ba, fcc Rh, trigonal Te and solid I₂.", "Our list of phases has no other structure of this formula, so none was compared."], "structure": {"cell": {"a": 8.459, "b": 4.688, "c": 8.685, "beta": 107.35}, "sites": [["Ba", "2m", 0.225, 0, 0.7959], ["Ba", "2n", 0.219, 0.5, 0.2093], ["Rh", "1a", 0, 0, 0], ["Te", "1e", 0.5, 0.5, 0], ["I", "1f", 0, 0.5, 0.5], ["I", "1g", 0.5, 0, 0.5]], "relaxed_in": "r²SCAN+rVV10", "before_relaxation": {"source": "a calculated one from the Alexandria database", "space_group": "P2/m", "cell": {"a": 8.594, "b": 4.765, "c": 8.885, "beta": 107.56}, "sites": [["Ba", "2m", 0.227, 0, 0.7972], ["Ba", "2n", 0.2187, 0.5, 0.2071], ["Rh", "1a", 0, 0, 0], ["Te", "1e", 0.5, 0.5, 0], ["I", "1f", 0, 0.5, 0.5], ["I", "1g", 0.5, 0, 0.5]]}}, "values": {"formation_energy_eV_per_atom": -1.414, "energy_above_hull_meV_per_atom": 13, "cohesive_energy_eV_per_atom": 3.93, "band_gap_eV": 0.0, "states_at_fermi_level_per_eV_per_atom": 0.47, "unenhanced_sommerfeld_coefficient_mJ_per_K2_per_mol_of_atoms": 1.12, "density_g_per_cm3": 5.22, "volume_Å3_per_atom": 41.1, "magnetic_order": "none", "formation_energy_with_spin_orbit_eV_per_atom": -1.404, "band_gap_with_spin_orbit_eV": 0.0, "states_at_fermi_level_with_spin_orbit_per_eV_per_atom": 0.48, "dimensions_of_bonding": 3, "is_polar": false, "nearest_neighbours_Å": {"Ba–Rh": 2.96, "Ba–Te": 3.4, "Ba–I": 3.55}, "neighbours": {"Ba1": "1 Rh at 2.96 Å, 2 Te at 3.40 Å and 3 I (2 at 3.58 and 1 at 3.95 Å)", "Ba2": "2 Rh at 3.20 Å, 1 Te at 3.40 Å and 3 I (1 at 3.55 and 2 at 3.73 Å)", "Rh": "6 Ba (2 at 2.96 and 4 at 3.20 Å) [octahedron, angles 86 to 94°]", "Te": "6 Ba at 3.40 Å", "I1": "6 Ba (2 at 3.55 and 4 at 3.58 Å)", "I2": "6 Ba (4 at 3.73 and 2 at 3.95 Å)"}, "lowest_mixture_of_other_formulas": [{"formula": "Ba3RhI2", "space_group": "C2/m", "share_of_atoms": 0.656, "formation_energy_eV_per_atom": -1.193, "structure_is_from": "Alexandria"}, {"formula": "Ba6Te5I", "space_group": "C2/m", "share_of_atoms": 0.3, "formation_energy_eV_per_atom": -2.051, "structure_is_from": "Alexandria"}, {"formula": "Ba2Rh2I", "space_group": "R-3m", "share_of_atoms": 0.031, "formation_energy_eV_per_atom": -0.82, "structure_is_by_analogy": true}, {"formula": "Ba3Rh", "space_group": "C2/m", "share_of_atoms": 0.013, "formation_energy_eV_per_atom": -0.191, "structure_is_by_analogy": true}], "energy_above_that_mixture_meV_per_atom": 13}, "notes_on_the_results": {"notes": ["Through its 2 Te and 3 I, Ba1 shares edges with 8 Ba, and corners with 9 Ba (Ba–Te/I–Ba 77 to 180°). Through its 1 Te and 3 I, Ba2 shares edges with 5 Ba, and corners with 10 Ba (Ba–Te/I–Ba 77 to 180°). That count leaves out Rh.", "Weak moments appear on a coarse mesh of k-points, but the finest leaves only a net 0.16 μB in its cell of 8 atoms, which counts as a trace."], "on_the_method": {"known_error": "On compounds with a large volume per atom in our tests, it missed measured formation enthalpies by 0.06 eV per atom and volumes by 1.7% on average. Its competing phases and elements may have used any of our builds. Put on one zero, their energies agreed within 0.13 meV per atom in nine of ten, but about one magnetic run in fifty ended in another state."}}, "run_times": {"relaxation_and_ground_state": ["The learned potential PET-MAD, first guess at the structure, which DFT may not use (8 atoms): 15 s on 4 vCPUs (AMD EPYC).", "r²SCAN+rVV10 single point, 2 runs (8 atoms): 20 s (96 k-points, light settings) and 44 s (32 k-points, spin-polarised) on 4 vCPUs (Intel Xeon).", "r²SCAN+rVV10 single point, 2 runs (8 atoms, 96 k-points, spin-polarised, light settings): 9 to 10 s each on 16 vCPUs (Intel Xeon).", "r²SCAN+rVV10 relaxation, 3 runs (8 atoms, spin-polarised, 5 steps): from 59 s (120 k-points) to 92 s (294 k-points) on 16 vCPUs (Intel Xeon), summing to 4.0 min.", "r²SCAN+rVV10 single point with band energies (8 atoms, 140 k-points, bands at 216 k-points): 30 s on 16 vCPUs (Intel Xeon).", "r²SCAN+rVV10 single point with density of states (8 atoms, 54 k-points, 432-point k-mesh for the density of states): 7 s on 16 vCPUs (Intel Xeon).", "r²SCAN+rVV10+SOC single point with density of states (8 atoms, 54 k-points, 432-point k-mesh for the density of states): 64 s on 16 vCPUs (Intel Xeon).", "Together these used 1.7 vCPU-hours."]}}